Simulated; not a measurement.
{"formula": "NaNpP2O7", "space_group": "C2", "property": "magnetic ground state among collinear orders", "method": {"name": "r²SCAN+U (U = 1 eV on Np)", "program": "dft", "known_error": "Our tests don't give its error for the magnetic order of a compound of Np or Pu, and it can choose the wrong order, or give one to a crystal that really has none."}, "notes": ["The moments are spins alone, and a site's is that within a sphere whose radius is about 0.4 of its atom's shortest bond.", "The values with spin–orbit coupling rest on a further run, with no atom moved and the spins started along c. All the others leave it out. A small change in an actinide's spin doesn't show that the coupling matters little.", "The moments on neptunium are the spins alone, without the orbital moment, which opposes the spin and is usually as large or larger. The real moments on neptunium, and their order, may be quite different, or they may vanish.", "With spin–orbit coupling a gap in r²SCAN+U is usually too narrow, so it needn't be nearer the real one than the gap without."], "caution": "Some of these results are doubtful; see the notes after them.", "values": {"magnetic_order": "ferromagnetic", "kind_of_order_is_decided_in_this_method": false, "net_moment_μB_per_formula_unit": 4.0, "magnetisation_T": 0.3, "site_moments_μB": {"Np": 3.45}, "with_spin_orbit": {"sizes_of_spin_moments_μB": {"Np": 3.33}, "net_spin_moment_μB_per_formula_unit": 3.89}, "without_it_on_the_same_k_points": {"sizes_of_spin_moments_μB": {"Np": 3.45}, "net_spin_moment_μB_per_formula_unit": 4.0}, "list_of_orders": [{"order": "parallel spins", "energy_meV_per_magnetic_atom": 0}, {"order": "spins opposed in all of the Np–Np pairs at 4.77 Å and none at 5.88 Å", "energy_meV_per_magnetic_atom": 0.1}, {"order": "spins opposed in none of the Np–Np pairs at 4.77 Å and half at 5.88 Å", "energy_meV_per_magnetic_atom": 0.1}, {"order": "spins opposed in all of the Np–Np pairs at 4.77 Å and half at 5.88 Å", "energy_meV_per_magnetic_atom": 0.1}]}, "structure": {"cell": {"a": 7.041, "b": 9.421, "c": 4.773, "beta": 101.91}, "sites": [["Na", "2a", 0, 0, 0], ["Np", "2a", 0, 0.617, 0], ["P", "4c", 0.2037, 0.296, 0.4225], ["O", "2b", 0, 0.2522, 0.5], ["O", "4c", 0.1521, 0.8098, 0.2944], ["O", "4c", 0.1824, 0.4342, 0.2566], ["O", "4c", 0.2454, 0.1695, 0.2448]], "relaxed_in": "r²SCAN+U (U = 1 eV on Np)", "starting_structure": "a calculated one from the Alexandria database"}, "ground_state": {"method": "r²SCAN+U", "program": "dft", "energy_above_hull_meV_per_atom": 62}, "notes_on_the_results": {"notes": ["By their coarse meshes of k-points, the list's energies can be several meV off.", "The lowest orders that were compared lie within 1 meV per magnetic atom of each other, so in this method the crystal would order only below about 10 K, if at all, unless other pairs of spins couple more strongly.", "The magnetic order is undecided, since the lowest states are too close to rank with confidence. One of them has opposed spins and no net moment, and the values are for another.", "This is the lowest state found from six collinear starts. The list's distances and energies, per Np, are from rougher runs with fewer k-points, on the structure relaxed from parallel spins. With the full k-points, and relaxed only where that promised a gain, the best other state lies 0.1 meV per Np higher. The gap depends on the order: in r²SCAN+U and on the same k-points, another state, with opposed spins and no net moment, has a gap that is 0.11 eV wider. The list leaves out further states, from +0.1 up.", "The electrons with a U may settle in several states, and this is the lowest that a search found in this cell. A run that starts from free atoms' orbitals, with high parallel spins, ends instead in another insulating state. That lies 3 meV per atom above the lowest state that a search of the orbitals finds, with both on a starting guess that a learned potential had relaxed and DFT hadn't."]}}